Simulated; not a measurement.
{"formula": "NaOsF8", "space_group": "P4/nmm", "property": "relaxed structure and formation energy", "method": {"name": "r²SCAN", "program": "dft", "known_error": "On oxides and halides in our tests, it missed measured formation enthalpies by 0.07 eV per atom and volumes by 1% on average. Its competing phases and elements may have used any of our builds. Put on one zero, their energies agreed within 0.13 meV per atom in nine of ten, but about one magnetic run in fifty ended in another state."}, "notes": ["A learned potential took the relaxation's first steps, and DFT finished it. No distortion of lower symmetry was looked for, except any that an order of spins or orbitals brings, so the crystal may be unstable against one.", "The values with spin–orbit coupling rest on a further run, with no atom moved and the spins started along c. All the others leave it out.", "The hull is built from a list of measured and predicted phases of these elements, in the same method. Most of those were relaxed by a learned potential and then loosely by DFT, which in a few left the potential's cell as it was.", "In our tests the cohesive energies of 22 transition metals missed by 0.4 eV per atom on average, and a compound carries its elements' errors in proportion.", "A label such as F1 counts that element's sites, in the structure's order.", "The formation energy is relative to bcc Na, hcp Os and F₂ molecules.", "Our list of phases has no other structure of this formula, so none was compared.", "Its gap is called direct or indirect in the zone of the magnetic cell, which is twice as large as the crystal's primitive cell and folds its bands.", "The magnetic orders were compared without spin–orbit coupling, which is strong on Os, and can change which is lowest.", "r²SCAN can choose the wrong magnetic order, or give one to a crystal that really has none."], "caution": "Some of these results are doubtful; see the notes after them.", "structure": {"origin_choice": 2, "cell": {"a": 7.114, "c": 4.799}, "sites": [["Na", "2a", 0.75, 0.25, 0], ["Os", "2c", 0.25, 0.25, 0.3994], ["F", "8i", 0.25, 0.0231, 0.6057], ["F", "8j", 0.0911, 0.0911, 0.1828]], "relaxed_in": "r²SCAN", "before_relaxation": {"source": "a guess, made by putting other elements into another crystal's structure, and relaxing or resizing it with learned potentials", "space_group": "P4/nmm", "origin_choice": 2, "cell": {"a": 7.047, "c": 4.848}, "sites": [["Na", "2a", 0.75, 0.25, 0], ["Os", "2c", 0.25, 0.25, 0.3995], ["F", "8i", 0.25, 0.0214, 0.6054], ["F", "8j", 0.09, 0.09, 0.1832]]}}, "values": {"formation_energy_eV_per_atom": -1.992, "energy_above_hull_meV_per_atom": 0, "cohesive_energy_eV_per_atom": 3.61, "band_gap_eV": 1.35, "gap_is_direct": false, "least_direct_gap_eV": 1.38, "density_g_per_cm3": 4.99, "volume_Å3_per_atom": 12.14, "magnetic_order": "antiferromagnetic", "kind_of_order_is_decided_in_this_method": true, "net_moment_μB_per_formula_unit": 0.0, "formation_energy_with_spin_orbit_eV_per_atom": -1.99, "band_gap_with_spin_orbit_eV": 1.3, "dimensions_of_bonding": 3, "is_polar": false, "nearest_neighbours_Å": {"Os–F": 1.89, "Na–F": 2.71}, "neighbours": {"Na": "12 F (4 at 2.71 and 8 at 2.82 Å)", "Os": "8 F (4 at 1.89 and 4 at 1.91 Å) [OsF₈ square antiprism]", "F1": "1 Os at 1.89 Å and 1 Na at 2.71 Å", "F2": "1 Os at 1.91 Å and 2 Na at 2.82 Å"}, "lowest_mixture_of_other_formulas": [{"formula": "OsF7", "space_group": "P-1", "share_of_atoms": 0.8, "formation_energy_eV_per_atom": -1.717, "structure_is_by_analogy": true}, {"formula": "NaF", "space_group": "Fm-3m", "share_of_atoms": 0.2, "formation_energy_eV_per_atom": -2.951, "structure_is_from": "the Materials Project"}], "energy_above_that_mixture_meV_per_atom": -28}, "notes_on_the_results": {"notes": ["Through its 12 F, Na shares edges with 4 Na and 4 Os, and corners with 4 Os. Through its 8 F, Os shares edges with 4 Na, and corners with 4 Na.", "The relaxed crystal is itself among the listed phases, one built by analogy with a form of CsReF₈.", "Without a U, the gap in r²SCAN of a compound with moments on an open d shell can be several times too narrow."]}, "run_times": {"relaxation_and_ground_state": ["The learned potential PET-MAD, first guess at the structure, which DFT may not use (20 atoms): 9 s on 4 vCPUs (AMD EPYC).", "r²SCAN single point, 7 runs (20 atoms): from 9 s (48 k-points, light settings) to 22 s (48 k-points, spin-polarised, light settings) on 4 vCPUs (Intel Xeon), summing to 1.9 min.", "r²SCAN single point, 6 runs (40 atoms, spin-polarised, light settings): from 4 s (24 k-points) to 18 s (32 k-points) on 16 vCPUs, summing to 69 s.", "r²SCAN relaxation, 4 runs (spin-polarised): from 14 s (20 atoms, 200 k-points, 2 steps) to 37 s (40 atoms, 100 k-points, 5 steps) on 16 vCPUs (Intel Xeon), summing to 87 s.", "r²SCAN single point with band energies, 4 runs (40 atoms, spin-polarised): from 14 s (100 k-points, bands at 27 k-points) to 48 s (100 k-points, bands at 7 k-points) on 16 vCPUs, summing to 1.8 min.", "r²SCAN+SOC single point with band energies (40 atoms, 18 k-points, bands at 12 k-points): 23 s on 16 vCPUs (AMD EPYC).", "Together these used 85 vCPU-minutes."]}}